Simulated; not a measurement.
{"formula": "Ca2Ge", "space_group": "Pnma", "property": "cell", "units": {"volume": "Å³ per atom", "a": "Å", "b": "Å", "c": "Å"}, "notes": ["A calculated cell leaves out zero-point and thermal expansion, unless its method names them.", "The starting structure is a calculated one from the Materials Project, with 12 atoms in the primitive cell.", "This is the usual orthorhombic Ca₂Ge. A hexagonal structure has also been reported, whose bonds are implausible.", "A method without structure_from relaxed the crystal itself. Its time sums all of its runs on this crystal, with any search of magnetic orders. A method with structure_from starts from that ground state, whose runs its time leaves out, and so does one with relaxed_again_from, which then relaxes the crystal by its own method. Runs on elements and free atoms, which many crystals share, are mostly left out too. Machines differ, so like runs' times can differ severalfold. K-points are counted before symmetry."], "calculated": {"the local density approximation": [{"method": "LDA", "program": "our DFT code", "values": {"volume": 25.65, "a": 7.35, "b": 4.752, "c": 8.815}, "vCPU_hours": 0.14, "longest_run": "Our DFT code, LDA relaxation (12 atoms, 60 k-points, 5 steps): 17 s on 4 vCPUs (Intel Xeon)"}], "GGAs": [{"method": "AM05", "program": "VASP 6.6.1", "values": {"volume": 27.11, "a": 7.518, "b": 4.824, "c": 8.97}}, {"method": "BLYP", "program": "our DFT code", "values": {"volume": 29.06, "a": 7.817, "b": 4.88, "c": 9.142}, "vCPU_hours": 0.1, "longest_run": "Our DFT code, BLYP relaxation (12 atoms, 60 k-points, 5 steps): 16 s on 4 vCPUs (Intel Xeon)"}, {"method": "PBE", "program": "VASP 6.6.1", "values": {"volume": 28.15, "a": 7.665, "b": 4.857, "c": 9.072}}, {"method": "PBE", "program": "our DFT code", "values": {"volume": 28.2, "a": 7.671, "b": 4.856, "c": 9.084}, "vCPU_hours": 0.14, "longest_run": "Our DFT code, PBE single point (12 atoms, 45 k-points, spin-polarised): 16 s on 4 vCPUs (Intel Xeon)"}, {"method": "PBEsol", "program": "our DFT code", "values": {"volume": 26.97, "a": 7.522, "b": 4.802, "c": 8.96}, "vCPU_hours": 0.11, "longest_run": "Our DFT code, PBEsol relaxation (12 atoms, 60 k-points, 5 steps): 17 s on 4 vCPUs (Intel Xeon)"}, {"method": "PBEsol", "program": "VASP 6.6.1", "values": {"volume": 26.88, "a": 7.504, "b": 4.806, "c": 8.943}}, {"method": "revPBE", "program": "our DFT code", "values": {"volume": 29.13, "a": 7.777, "b": 4.9, "c": 9.175}, "vCPU_hours": 0.12, "longest_run": "Our DFT code, revPBE single point (12 atoms, 108 k-points): 16 s on 4 vCPUs (Intel Xeon)"}, {"method": "RPBE", "program": "our DFT code", "values": {"volume": 29.43, "a": 7.809, "b": 4.913, "c": 9.206}, "vCPU_hours": 0.13, "longest_run": "Our DFT code, RPBE relaxation (12 atoms, 60 k-points, 5 steps): 18 s on 4 vCPUs (Intel Xeon)"}], "GGAs with dispersion forces": [{"method": "BEEF-vdW", "program": "VASP 6.6.1", "values": {"volume": 28.53, "a": 7.715, "b": 4.874, "c": 9.107}}, {"method": "optB86b-vdW", "program": "VASP 6.6.1", "values": {"volume": 27.09, "a": 7.529, "b": 4.817, "c": 8.962}}, {"method": "optB88-vdW", "program": "VASP 6.6.1", "values": {"volume": 27.28, "a": 7.576, "b": 4.817, "c": 8.97}}, {"method": "PBE+D3", "program": "our DFT code", "values": {"volume": 26.76, "a": 7.459, "b": 4.805, "c": 8.958}, "vCPU_hours": 0.13, "longest_run": "Our DFT code, PBE+D3 single point (12 atoms, 45 k-points, spin-polarised): 15 s on 4 vCPUs (Intel Xeon)"}, {"method": "rev-vdW-DF2", "program": "VASP 6.6.1", "values": {"volume": 27.2, "a": 7.552, "b": 4.819, "c": 8.971}}, {"method": "revPBE+D3", "program": "our DFT code", "values": {"volume": 26.4, "a": 7.369, "b": 4.808, "c": 8.942}, "vCPU_hours": 0.12, "longest_run": "Our DFT code, revPBE+D3 single point (12 atoms, 45 k-points, spin-polarised): 15 s on 4 vCPUs (Intel Xeon)"}, {"method": "rVV10", "program": "VASP 6.6.1", "values": {"volume": 27.97, "a": 7.642, "b": 4.855, "c": 9.046}}, {"method": "vdW-DF-cx", "program": "VASP 6.6.1", "values": {"volume": 26.96, "a": 7.508, "b": 4.813, "c": 8.952}}, {"method": "vdW-DF2", "program": "VASP 6.6.1", "values": {"volume": 29.08, "a": 7.81, "b": 4.894, "c": 9.13}}, {"method": "vdW-DF3-opt2", "program": "VASP 6.6.1", "values": {"volume": 26.98, "a": 7.521, "b": 4.811, "c": 8.949}}], "meta-GGAs": [{"method": "LAK", "program": "VASP 6.6.1", "values": {"volume": 28.1, "a": 7.667, "b": 4.858, "c": 9.053}}, {"method": "MS2", "program": "VASP 6.6.1", "values": {"volume": 27.68, "a": 7.633, "b": 4.833, "c": 9.003}}, {"method": "OFR2", "program": "VASP 6.6.1", "values": {"volume": 27.15, "a": 7.598, "b": 4.79, "c": 8.952}}, {"method": "revTPSS", "program": "VASP 6.6.1", "values": {"volume": 27.63, "a": 7.603, "b": 4.838, "c": 9.015}}, {"method": "r²SCAN", "program": "our DFT code", "values": {"volume": 27.79, "a": 7.654, "b": 4.832, "c": 9.015}, "vCPU_hours": 0.28, "longest_run": "Our DFT code, r²SCAN single point with band energies (12 atoms, 72 k-points, bands at 87 k-points): 39 s on 16 vCPUs (Intel Xeon)"}, {"method": "r²SCAN", "program": "VASP 6.6.1", "values": {"volume": 27.72, "a": 7.648, "b": 4.831, "c": 9.004}}, {"method": "r²SCAN", "program": "ABINIT 10.8.3", "values": {"volume": 27.77, "a": 7.652, "b": 4.834, "c": 9.007}}, {"method": "r²SCAN+D3", "program": "our DFT code", "values": {"volume": 27.15, "a": 7.569, "b": 4.806, "c": 8.956}, "vCPU_hours": 0.25, "longest_run": "Our DFT code, r²SCAN+D3 single point with band energies (12 atoms, 72 k-points, bands at 87 k-points): 38 s on 16 vCPUs (Intel Xeon)"}, {"method": "r²SCAN+D4", "program": "our DFT code", "values": {"volume": 27.56, "a": 7.624, "b": 4.822, "c": 8.995}, "vCPU_hours": 0.15, "longest_run": "Our DFT code, r²SCAN+D4 single point (12 atoms, 45 k-points, spin-polarised): 18 s on 4 vCPUs (Intel Xeon)"}, {"method": "r²SCAN+rVV10", "program": "our DFT code", "values": {"volume": 27.43, "a": 7.604, "b": 4.819, "c": 8.983}, "vCPU_hours": 0.11, "longest_run": "Our DFT code, r²SCAN+rVV10 single point (12 atoms, 45 k-points, spin-polarised): 21 s on 4 vCPUs (Intel Xeon)"}, {"method": "r²SCAN-L", "program": "VASP 6.6.1", "values": {"volume": 27.46, "a": 7.636, "b": 4.807, "c": 8.978}}, {"method": "SCAN", "program": "VASP 6.6.1", "values": {"volume": 27.5, "a": 7.624, "b": 4.823, "c": 8.976}}], "hybrid functionals": [{"method": "B3LYP", "program": "our DFT code", "values": {"volume": 28.67, "a": 7.793, "b": 4.856, "c": 9.091}, "vCPU_hours": 1.2, "longest_run": "Our DFT code, B3LYP relaxation (12 atoms, 45 k-points, 5 steps): 2.6 min on 16 vCPUs (AMD EPYC)"}, {"method": "HSE06", "program": "our DFT code", "values": {"volume": 28.2, "a": 7.706, "b": 4.841, "c": 9.07}, "vCPU_hours": 0.79, "longest_run": "Our DFT code, HSE06 relaxation (12 atoms, 45 k-points, 4 steps): 1.8 min on 16 vCPUs (AMD EPYC)"}, {"method": "HSE06", "program": "VASP 6.6.1", "values": {"volume": 28.1, "a": 7.679, "b": 4.846, "c": 9.064}}, {"method": "HSE06+D3", "program": "our DFT code", "values": {"volume": 26.28, "a": 7.432, "b": 4.774, "c": 8.888}, "vCPU_hours": 0.54, "longest_run": "Our DFT code, HSE06+D3 relaxation (12 atoms, 45 k-points, 5 steps): 57 s on 16 vCPUs (Intel Xeon)"}, {"method": "HSEsol", "program": "our DFT code", "values": {"volume": 27.32, "a": 7.606, "b": 4.806, "c": 8.97}, "vCPU_hours": 2.1, "longest_run": "Our DFT code, HSEsol relaxation (12 atoms, 45 k-points, 4 steps): 6.0 min on 16 vCPUs (Intel Xeon)"}, {"method": "PBE0", "program": "our DFT code", "values": {"volume": 28.12, "a": 7.698, "b": 4.841, "c": 9.054}, "vCPU_hours": 0.9, "longest_run": "Our DFT code, PBE0 relaxation (12 atoms, 45 k-points, 4 steps): 83 s on 16 vCPUs (Intel Xeon)"}, {"method": "r²SCAN0", "program": "our DFT code", "values": {"volume": 27.89, "a": 7.683, "b": 4.832, "c": 9.013}, "vCPU_hours": 0.77, "longest_run": "Our DFT code, r²SCAN0 relaxation (12 atoms, 45 k-points, 3 steps): 66 s on 16 vCPUs (Intel Xeon)"}, {"method": "r²SCANh", "program": "our DFT code", "values": {"volume": 27.83, "a": 7.666, "b": 4.834, "c": 9.011}, "vCPU_hours": 0.62, "longest_run": "Our DFT code, r²SCANh relaxation (12 atoms, 45 k-points, 3 steps): 39 s on 16 vCPUs (AMD EPYC)"}]}}